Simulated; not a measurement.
{"material": "amorphous Ga₀.₇Nb₀.₃O₁.₈ on Si", "family": "amorphous insulators on silicon, germanium and other cubic channels", "design": {"channel": "Si", "host": "Ga", "guest": "Nb", "share": 0.3, "nitrogen": 0}, "what": "one periodic stack of amorphous Ga₀.₇Nb₀.₃O₁.₈ and Si(001), with two interfaces", "formula": "Ga31Nb13O95Si88", "method": "A stack is periodic, with two abrupt interfaces on Si(001), and has no native oxide, interlayer, hydrogen or fixed charge. The insulator has just enough extra anions to take the electrons of the faces' cut bonds. The insulator was melted and quenched between the faces by the learned potential PET-MAD, with every mass set to 25 u, under restraints that keep the channel whole, its back bonds free of anions, the anions apart and the film unpolarised. Then r²SCAN relaxed it for up to about eight steps at one k-point, with the channel's inner planes held, and lined up the two sides by the potentials at their atoms. The insulator's edges are medians over 6 cells of the glass alone, which PET-MAD quenched and r²SCAN relaxed. They are from PBE0 with 1/ε∞ of exact exchange, in one snapshot of PET-MAD's zero-point and 300 K vibrations. The channel's edges are HSE06's at r²SCAN's lattice, with the valence edge raised as spin–orbit coupling raises r²SCAN's. The code is our DFT code, but for the channel's lattice and spin–orbit shift and the glass's ε∞, which are VASP's.", "check_against_measurements": {"summary": "This method failed its check, against internal photoemission from one group on 12 channels and photoemission from seven groups on silicon. Between channels, a change in the insulator's conduction edge over the channel's valence edge was 0.68 eV off (root mean square), where 0.5 was allowed and predicting no change gives 0.70. A change of insulator was 0.69 eV off for electrons, against 0.64, and 0.87 for holes, against 0.92. Without silica, both were about twice as far off as predicting no change. Against internal photoemission, the conduction edges of insulators other than silica lay 0.5 eV too low on silicon, on average, and 0.5 eV too high on germanium. Barriers for holes were 0.7 eV too high on average, and Al₂O₃'s and HfO₂'s on silicon 0.9 to 2.3 eV too high. Nine of the alloy channels weren't compared, SiGe among them. The channel's gap, which the barrier for electrons subtracts, is unchecked, as are the density, the permittivity and the bonds.", "properties": {}}, "caveats": ["The potential feels no long-range field, and it sets where the ions near the interface end up, and so the interface's dipole. Melting eight pairs again in r²SCAN moved their mean barriers by up to 0.7 eV, and the standard errors leave that out.", "A stack has a gap if r²SCAN gives it over 0.3 eV at its one k-point. The others are averaged in, and the mean is unsound if they are the majority.", "By our own rule, a cell is partly crystallised if its cations' strongest Bragg peak is over half a perfect crystal's. Glassy ones have 0.15 to 0.4 of it, and some lie between.", "The hybrid's gaps of these glasses can miss those of real films by about 2 eV either way. Silica's is 9.9 eV against a measured 8.9 (Afanas'ev and Stesmans, 2000)."], "this_stack": {"electron_barrier_ev": null, "hole_barrier_ev": null, "r2scan_gap_at_one_k_point_ev": 0.207}, "mean_of_all_stacks": {"electron_barrier_ev": null, "hole_barrier_ev": null, "percent_with_a_gap": 30.0}, "partly_crystallised": false, "strongest_bragg_peak_of_the_cations": 0.189, "mean_atom_of_the_channel_faces": {"bonds_to_insulator_anions": 2.0, "bonds_to_insulator_cations": 0.0, "bonds_along_the_face": 0.0, "share_with_under_four_bonds": 0.0}, "largest_force_left_ev_angstrom": 0.053, "quench_ps": 13.8, "structure_from_learned_potential": {"lattice_angstrom": [[10.88, 0.0, 0.0], [0.0, 10.88, 0.0], [0.0, 0.0, 32.975]], "sites_fractional": [["Si", 0.0104, 0.0279, 0.4129], ["Si", 0.2231, 0.2314, 0.4074], ["Si", 0.0296, 0.5139, 0.414], ["Si", 0.2218, 0.738, 0.4109], ["Si", 0.5181, 0.006, 0.4039], ["Si", 0.722, 0.2113, 0.4173], ["Si", 0.5037, 0.5362, 0.4169], ["Si", 0.7218, 0.7354, 0.4149], ["Si", 0.1237, 0.3781, 0.3679], ["Si", 0.3717, 0.1236, 0.3696], ["Si", 0.1128, 0.8791, 0.3718], ["Si", 0.3713, 0.6343, 0.3707], ["Si", 0.6173, 0.375, 0.3797], ["Si", 0.8685, 0.1284, 0.3707], ["Si", 0.6331, 0.8701, 0.3665], ["Si", 0.8721, 0.6215, 0.3771], ["Si", 0.996, 0.2505, 0.3293], ["Si", 0.2458, 0.9964, 0.3299], ["Si", 0.9928, 0.7467, 0.3317], ["Si", 0.2536, 0.5026, 0.3293], ["Si", 0.5006, 0.2545, 0.3319], ["Si", 0.7543, 0.001, 0.3282], ["Si", 0.499, 0.7504, 0.3285], ["Si", 0.7472, 0.4953, 0.3343], ["Si", 0.125, 0.125, 0.2887], ["Si", 0.375, 0.375, 0.2887], ["Si", 0.125, 0.625, 0.2887], ["Si", 0.375, 0.875, 0.2887], ["Si", 0.625, 0.125, 0.2887], ["Si", 0.875, 0.375, 0.2887], ["Si", 0.625, 0.625, 0.2887], ["Si", 0.875, 0.875, 0.2887], ["Si", 0.0, 0.0, 0.2475], ["Si", 0.25, 0.25, 0.2475], ["Si", 0.0, 0.5, 0.2475], ["Si", 0.25, 0.75, 0.2475], ["Si", 0.5, 0.0, 0.2475], ["Si", 0.75, 0.25, 0.2475], ["Si", 0.5, 0.5, 0.2475], ["Si", 0.75, 0.75, 0.2475], ["Si", 0.125, 0.375, 0.2062], ["Si", 0.375, 0.125, 0.2062], ["Si", 0.125, 0.875, 0.2062], ["Si", 0.375, 0.625, 0.2062], ["Si", 0.625, 0.375, 0.2062], ["Si", 0.875, 0.125, 0.2062], ["Si", 0.625, 0.875, 0.2062], ["Si", 0.875, 0.625, 0.2062], ["Si", 0.0, 0.25, 0.165], ["Si", 0.25, 0.0, 0.165], ["Si", 0.0, 0.75, 0.165], ["Si", 0.25, 0.5, 0.165], ["Si", 0.5, 0.25, 0.165], ["Si", 0.75, 0.0, 0.165], ["Si", 0.5, 0.75, 0.165], ["Si", 0.75, 0.5, 0.165], ["Si", 0.125, 0.125, 0.1237], ["Si", 0.375, 0.375, 0.1237], ["Si", 0.125, 0.625, 0.1237], ["Si", 0.375, 0.875, 0.1237], ["Si", 0.625, 0.125, 0.1237], ["Si", 0.875, 0.375, 0.1237], ["Si", 0.625, 0.625, 0.1237], ["Si", 0.875, 0.875, 0.1237], ["Si", 0.9988, 0.9963, 0.0811], ["Si", 0.2511, 0.2537, 0.0819], ["Si", 0.0017, 0.4985, 0.0804], ["Si", 0.2483, 0.7519, 0.081], ["Si", 0.502, 0.9948, 0.0828], ["Si", 0.7485, 0.2544, 0.0825], ["Si", 0.4984, 0.4969, 0.0823], ["Si", 0.753, 0.7513, 0.0806], ["Si", 0.1331, 0.379, 0.0372], ["Si", 0.3741, 0.1193, 0.0439], ["Si", 0.1219, 0.8713, 0.037], ["Si", 0.3744, 0.6216, 0.0412], ["Si", 0.6229, 0.3759, 0.0396], ["Si", 0.8712, 0.1272, 0.0423], ["Si", 0.6281, 0.8784, 0.0385], ["Si", 0.876, 0.623, 0.0383], ["Si", 0.0174, 0.2303, 0.0025], ["Si", 0.2277, 0.0276, 0.0], ["Si", 0.0179, 0.7231, 0.9941], ["Si", 0.2388, 0.5273, 0.9927], ["Si", 0.5129, 0.2237, 0.0027], ["Si", 0.7301, 0.0309, 0.9975], ["Si", 0.5153, 0.7296, 0.0017], ["Si", 0.7235, 0.525, 0.9978], ["O", 0.2579, 0.5153, 0.6043], ["Nb", 0.0087, 0.0506, 0.8385], ["O", 0.2624, 0.8892, 0.7604], ["O", 0.1642, 0.9443, 0.8424], ["O", 0.0942, 0.4639, 0.8113], ["O", 0.4903, 0.9505, 0.8958], ["Nb", 0.5965, 0.1541, 0.7201], ["O", 0.7727, 0.8049, 0.7529], ["Nb", 0.8341, 0.5582, 0.5651], ["O", 0.9304, 0.1809, 0.5322], ["O", 0.1058, 0.8835, 0.6947], ["Nb", 0.4192, 0.4568, 0.6304], ["O", 0.3912, 0.7508, 0.5201], ["Ga", 0.1603, 0.4016, 0.4844], ["O", 0.5348, 0.8329, 0.6616], ["O", 0.3456, 0.1306, 0.7983], ["O", 0.9578, 0.7662, 0.9518], ["Ga", 0.3846, 0.5871, 0.5078], ["Ga", 0.6126, 0.0016, 0.549], ["Ga", 0.2189, 0.3785, 0.5693], ["O", 0.3874, 0.2786, 0.8748], ["Nb", 0.484, 0.9868, 0.6504], ["Ga", 0.4598, 0.6904, 0.683], ["O", 0.8351, 0.2499, 0.6113], ["O", 0.495, 0.694, 0.8898], ["O", 0.4578, 0.9164, 0.4377], ["O", 0.2605, 0.7958, 0.4537], ["O", 0.5809, 0.3752, 0.6143], ["O", 0.4067, 0.8545, 0.8257], ["O", 0.9372, 0.9044, 0.7993], ["O", 0.0442, 0.6948, 0.7464], ["Nb", 0.5413, 0.3456, 0.5503], ["O", 0.7756, 0.4723, 0.9557], ["O", 0.4318, 0.5203, 0.4594], ["O", 0.9514, 0.9949, 0.4563], ["O", 0.7262, 0.8204, 0.8934], ["O", 0.3083, 0.9689, 0.6402], ["O", 0.0106, 0.1709, 0.8776], ["O", 0.7636, 0.9805, 0.5216], ["Nb", 0.1924, 0.7633, 0.7316], ["Ga", 0.7602, 0.232, 0.8395], ["Nb", 0.1439, 0.3416, 0.677], ["Ga", 0.4058, 0.3649, 0.9233], ["O", 0.6111, 0.1099, 0.422], ["O", 0.9859, 0.5365, 0.5898], ["O", 0.0112, 0.2358, 0.6741], ["O", 0.859, 0.6127, 0.8046], ["Ga", 0.2131, 0.2349, 0.7791], ["O", 0.0563, 0.6733, 0.8577], ["O", 0.0219, 0.4441, 0.458], ["Ga", 0.8635, 0.0917, 0.4905], ["Ga", 0.5649, 0.6752, 0.5781], ["O", 0.6234, 0.1184, 0.6595], ["O", 0.6179, 0.6309, 0.4244], ["Nb", 0.4563, 0.2688, 0.8241], ["O", 0.7142, 0.5382, 0.8631], ["O", 0.3046, 0.5037, 0.9445], ["O", 0.6418, 0.1957, 0.5552], ["O", 0.6452, 0.9135, 0.8188], ["Nb", 0.9732, 0.5315, 0.8428], ["O", 0.5661, 0.6768, 0.8133], ["O", 0.4644, 0.6339, 0.622], ["O", 0.7528, 0.8023, 0.4568], ["Ga", 0.5825, 0.4267, 0.7236], ["O", 0.4927, 0.9958, 0.5118], ["O", 0.0902, 0.1392, 0.798], ["Ga", 0.7203, 0.4842, 0.808], ["Ga", 0.8044, 0.2522, 0.5551], ["O", 0.4517, 0.2764, 0.5096], ["O", 0.5382, 0.4541, 0.9079], ["O", 0.0948, 0.5047, 0.6719], ["O", 0.7096, 0.0678, 0.7484], ["Ga", 0.7747, 0.963, 0.7884], ["O", 0.1845, 0.2956, 0.7287], ["O", 0.2519, 0.7822, 0.9079], ["Ga", 0.3033, 0.1923, 0.4988], ["O", 0.2414, 0.503, 0.5207], ["O", 0.7678, 0.2776, 0.8943], ["O", 0.4949, 0.5163, 0.6858], ["O", 0.6778, 0.5305, 0.7541], ["O", 0.3884, 0.3399, 0.5812], ["O", 0.1783, 0.2783, 0.5254], ["O", 0.6798, 0.3133, 0.6945], ["Ga", 0.2555, 0.5131, 0.8113], ["O", 0.8319, 0.3622, 0.8134], ["O", 0.6012, 0.1835, 0.8286], ["O", 0.7998, 0.9886, 0.9571], ["Ga", 0.3737, 0.8933, 0.9308], ["Nb", 0.1437, 0.9092, 0.6413], ["Ga", 0.2986, 0.9709, 0.8096], ["Ga", 0.1123, 0.8194, 0.8792], ["O", 0.281, 0.0032, 0.9553], ["O", 0.719, 0.6192, 0.599], ["O", 0.2635, 0.2926, 0.4518], ["O", 0.5154, 0.5322, 0.5445], ["O", 0.1263, 0.3014, 0.6107], ["O", 0.2816, 0.6427, 0.7753], ["O", 0.8374, 0.0896, 0.8251], ["Nb", 0.3719, 0.8983, 0.4878], ["Ga", 0.9974, 0.1917, 0.6201], ["O", 0.7451, 0.412, 0.5457], ["O", 0.2896, 0.7048, 0.6883], ["O", 0.6255, 0.8071, 0.5502], ["O", 0.1296, 0.6258, 0.9817], ["O", 0.7841, 0.2171, 0.4616], ["Nb", 0.5811, 0.8397, 0.865], ["Ga", 0.9178, 0.7505, 0.7772], ["O", 0.3411, 0.5484, 0.8579], ["O", 0.5252, 0.286, 0.7511], ["O", 0.6197, 0.129, 0.9856], ["O", 0.1189, 0.1307, 0.4198], ["Ga", 0.4184, 0.7354, 0.7879], ["Ga", 0.1136, 0.5892, 0.6236], ["Ga", 0.6501, 0.6987, 0.7623], ["O", 0.5313, 0.0057, 0.5975], ["O", 0.9603, 0.2861, 0.9622], ["Ga", 0.7515, 0.8114, 0.5112], ["O", 0.4313, 0.7718, 0.9637], ["O", 0.3251, 0.353, 0.6618], ["O", 0.9781, 0.92, 0.8862], ["Ga", 0.3392, 0.6373, 0.9074], ["O", 0.4256, 0.2733, 0.9668], ["O", 0.6199, 0.6304, 0.9865], ["Ga", 0.5312, 0.5532, 0.8587], ["Ga", 0.6906, 0.2674, 0.6409], ["O", 0.5473, 0.423, 0.8198], ["O", 0.848, 0.6784, 0.5267], ["O", 0.1189, 0.1263, 0.9907], ["Ga", 0.8587, 0.8719, 0.9237], ["O", 0.131, 0.6222, 0.4211], ["Ga", 0.9349, 0.2843, 0.9098], ["O", 0.2621, 0.033, 0.4938], ["O", 0.4622, 0.0547, 0.7074], ["O", 0.9656, 0.4392, 0.8891], ["Ga", 0.7076, 0.4349, 0.908], ["O", 0.0428, 0.0282, 0.6183], ["O", 0.5028, 0.7339, 0.7374], ["O", 0.3141, 0.3625, 0.7958], ["O", 0.1157, 0.7567, 0.618]]}, "structure_after_r2scan": {"lattice_angstrom": [[10.88, 0.0, 0.0], [0.0, 10.88, 0.0], [0.0, 0.0, 32.975]], "sites_fractional": [["Si", 0.0155, 0.0239, 0.4124], ["Si", 0.2258, 0.2277, 0.4061], ["Si", 0.0331, 0.5095, 0.4141], ["Si", 0.2306, 0.7272, 0.4131], ["Si", 0.5248, 0.0067, 0.4054], ["Si", 0.7283, 0.2107, 0.4167], ["Si", 0.5113, 0.5311, 0.4146], ["Si", 0.7239, 0.7303, 0.4123], ["Si", 0.1264, 0.3764, 0.3677], ["Si", 0.3754, 0.1195, 0.3703], ["Si", 0.1206, 0.8727, 0.3745], ["Si", 0.3755, 0.6296, 0.3705], ["Si", 0.623, 0.3721, 0.3794], ["Si", 0.8714, 0.1238, 0.3709], ["Si", 0.6317, 0.8677, 0.3664], ["Si", 0.8756, 0.6172, 0.3769], ["Si", 0.9961, 0.2494, 0.3293], ["Si", 0.2465, 0.9944, 0.3305], ["Si", 0.996, 0.7464, 0.3324], ["Si", 0.2539, 0.5022, 0.3288], ["Si", 0.5018, 0.253, 0.3319], ["Si", 0.7533, 0.9999, 0.3282], ["Si", 0.4978, 0.75, 0.328], ["Si", 0.7487, 0.4947, 0.3335], ["Si", 0.125, 0.125, 0.2887], ["Si", 0.375, 0.375, 0.2887], ["Si", 0.125, 0.625, 0.2887], ["Si", 0.375, 0.875, 0.2887], ["Si", 0.625, 0.125, 0.2887], ["Si", 0.875, 0.375, 0.2887], ["Si", 0.625, 0.625, 0.2887], ["Si", 0.875, 0.875, 0.2887], ["Si", 0.0, 0.0, 0.2475], ["Si", 0.25, 0.25, 0.2475], ["Si", 0.0, 0.5, 0.2475], ["Si", 0.25, 0.75, 0.2475], ["Si", 0.5, 0.0, 0.2475], ["Si", 0.75, 0.25, 0.2475], ["Si", 0.5, 0.5, 0.2475], ["Si", 0.75, 0.75, 0.2475], ["Si", 0.125, 0.375, 0.2062], ["Si", 0.375, 0.125, 0.2062], ["Si", 0.125, 0.875, 0.2062], ["Si", 0.375, 0.625, 0.2062], ["Si", 0.625, 0.375, 0.2062], ["Si", 0.875, 0.125, 0.2062], ["Si", 0.625, 0.875, 0.2062], ["Si", 0.875, 0.625, 0.2062], ["Si", 0.0, 0.25, 0.165], ["Si", 0.25, 0.0, 0.165], ["Si", 0.0, 0.75, 0.165], ["Si", 0.25, 0.5, 0.165], ["Si", 0.5, 0.25, 0.165], ["Si", 0.75, 0.0, 0.165], ["Si", 0.5, 0.75, 0.165], ["Si", 0.75, 0.5, 0.165], ["Si", 0.125, 0.125, 0.1237], ["Si", 0.375, 0.375, 0.1237], ["Si", 0.125, 0.625, 0.1237], ["Si", 0.375, 0.875, 0.1237], ["Si", 0.625, 0.125, 0.1237], ["Si", 0.875, 0.375, 0.1237], ["Si", 0.625, 0.625, 0.1237], ["Si", 0.875, 0.875, 0.1237], ["Si", 0.9987, 0.9973, 0.0818], ["Si", 0.2504, 0.2555, 0.0828], ["Si", 0.001, 0.5009, 0.0807], ["Si", 0.2474, 0.7532, 0.0819], ["Si", 0.5011, 0.9962, 0.0829], ["Si", 0.7482, 0.2549, 0.083], ["Si", 0.499, 0.497, 0.0829], ["Si", 0.7509, 0.7535, 0.0807], ["Si", 0.1336, 0.3814, 0.0383], ["Si", 0.3751, 0.1247, 0.045], ["Si", 0.1244, 0.8751, 0.0379], ["Si", 0.3738, 0.6234, 0.0431], ["Si", 0.6243, 0.378, 0.0401], ["Si", 0.872, 0.1288, 0.0433], ["Si", 0.6257, 0.8807, 0.038], ["Si", 0.8776, 0.6286, 0.0388], ["Si", 0.019, 0.2325, 0.0046], ["Si", 0.2296, 0.0327, 0.0024], ["Si", 0.0219, 0.7296, 0.9955], ["Si", 0.2391, 0.5314, 0.9955], ["Si", 0.5139, 0.2276, 0.0036], ["Si", 0.7306, 0.0348, 0.9991], ["Si", 0.5126, 0.7283, 0.0029], ["Si", 0.7253, 0.5293, 0.0002], ["O", 0.2609, 0.5203, 0.6009], ["Nb", 0.0179, 0.0693, 0.8407], ["O", 0.273, 0.906, 0.7624], ["O", 0.1723, 0.9614, 0.8439], ["O", 0.1013, 0.4832, 0.8157], ["O", 0.5049, 0.9605, 0.9015], ["Nb", 0.605, 0.1684, 0.7201], ["O", 0.78, 0.8237, 0.7564], ["Nb", 0.8338, 0.5603, 0.5602], ["O", 0.9389, 0.1768, 0.5325], ["O", 0.1268, 0.8962, 0.6946], ["Nb", 0.4295, 0.471, 0.6261], ["O", 0.4155, 0.7308, 0.5244], ["Ga", 0.1616, 0.3908, 0.4828], ["O", 0.5445, 0.8317, 0.6658], ["O", 0.3528, 0.1512, 0.7987], ["O", 0.9685, 0.7768, 0.9522], ["Ga", 0.3857, 0.5765, 0.5025], ["Ga", 0.6267, 0.9944, 0.548], ["Ga", 0.2276, 0.379, 0.5671], ["O", 0.3969, 0.2956, 0.8755], ["Nb", 0.5031, 0.987, 0.6511], ["Ga", 0.4685, 0.6998, 0.69], ["O", 0.8454, 0.2493, 0.6111], ["O", 0.5065, 0.7108, 0.8916], ["O", 0.4733, 0.9239, 0.4438], ["O", 0.2833, 0.7712, 0.4574], ["O", 0.5881, 0.3768, 0.6128], ["O", 0.4166, 0.8795, 0.8286], ["O", 0.9446, 0.9246, 0.8018], ["O", 0.0522, 0.7166, 0.7498], ["Nb", 0.5473, 0.3395, 0.5485], ["O", 0.7822, 0.4816, 0.9578], ["O", 0.4333, 0.505, 0.4558], ["O", 0.9622, 0.992, 0.4571], ["O", 0.7407, 0.8327, 0.8935], ["O", 0.3289, 0.9735, 0.6388], ["O", 0.0169, 0.1914, 0.879], ["O", 0.7718, 0.9834, 0.5177], ["Nb", 0.2026, 0.7782, 0.7349], ["Ga", 0.7699, 0.2509, 0.8414], ["Nb", 0.1556, 0.3579, 0.6762], ["Ga", 0.4117, 0.3771, 0.9257], ["O", 0.6172, 0.1097, 0.4242], ["O", 0.9826, 0.5481, 0.5886], ["O", 0.0294, 0.2416, 0.6744], ["O", 0.8612, 0.6306, 0.8061], ["Ga", 0.219, 0.2579, 0.7794], ["O", 0.052, 0.6935, 0.859], ["O", 0.0219, 0.4352, 0.4579], ["Ga", 0.8741, 0.0956, 0.4885], ["Ga", 0.5503, 0.6815, 0.5641], ["O", 0.6342, 0.1278, 0.6604], ["O", 0.619, 0.6307, 0.427], ["Nb", 0.4623, 0.2868, 0.8247], ["O", 0.7195, 0.5515, 0.8653], ["O", 0.3101, 0.5114, 0.9478], ["O", 0.6498, 0.19, 0.5557], ["O", 0.654, 0.9386, 0.8221], ["Nb", 0.9742, 0.5471, 0.8453], ["O", 0.5777, 0.6986, 0.817], ["O", 0.469, 0.6355, 0.6131], ["O", 0.762, 0.8087, 0.4516], ["Ga", 0.5958, 0.4424, 0.7217], ["O", 0.4789, 0.9885, 0.523], ["O", 0.1021, 0.1583, 0.8005], ["Ga", 0.7233, 0.501, 0.8097], ["Ga", 0.8117, 0.2493, 0.5544], ["O", 0.4542, 0.2619, 0.5106], ["O", 0.5432, 0.4684, 0.9105], ["O", 0.0963, 0.5158, 0.669], ["O", 0.7193, 0.0872, 0.7495], ["Ga", 0.7816, 0.9837, 0.7903], ["O", 0.189, 0.322, 0.7297], ["O", 0.2602, 0.7957, 0.9078], ["Ga", 0.3052, 0.1832, 0.497], ["O", 0.2435, 0.4957, 0.5181], ["O", 0.7737, 0.2929, 0.896], ["O", 0.513, 0.5355, 0.6833], ["O", 0.6824, 0.5458, 0.7554], ["O", 0.3953, 0.3434, 0.5811], ["O", 0.1849, 0.2705, 0.5252], ["O", 0.6893, 0.3258, 0.6933], ["Ga", 0.2625, 0.5321, 0.8166], ["O", 0.841, 0.3846, 0.8164], ["O", 0.6105, 0.2084, 0.8293], ["O", 0.8013, 0.9976, 0.9581], ["Ga", 0.3805, 0.9022, 0.933], ["Nb", 0.1627, 0.9162, 0.6409], ["Ga", 0.3057, 0.9919, 0.811], ["Ga", 0.1196, 0.8349, 0.8809], ["O", 0.2896, 0.0101, 0.9582], ["O", 0.7119, 0.6228, 0.5896], ["O", 0.2681, 0.2858, 0.4514], ["O", 0.5238, 0.5165, 0.5378], ["O", 0.1371, 0.3079, 0.6103], ["O", 0.2884, 0.6644, 0.7813], ["O", 0.8471, 0.1106, 0.8261], ["Nb", 0.3803, 0.8919, 0.4897], ["Ga", 0.0101, 0.1978, 0.6208], ["O", 0.7509, 0.4063, 0.5438], ["O", 0.2998, 0.7097, 0.6933], ["O", 0.6414, 0.8109, 0.5442], ["O", 0.1321, 0.6304, 0.983], ["O", 0.792, 0.2209, 0.4613], ["Nb", 0.593, 0.8562, 0.8676], ["Ga", 0.9249, 0.7695, 0.781], ["O", 0.3483, 0.5657, 0.8631], ["O", 0.5334, 0.3035, 0.7495], ["O", 0.62, 0.132, 0.9869], ["O", 0.1198, 0.1311, 0.4201], ["Ga", 0.4273, 0.7554, 0.7928], ["Ga", 0.1168, 0.5948, 0.6193], ["Ga", 0.6603, 0.7146, 0.7658], ["O", 0.569, 0.9894, 0.6008], ["O", 0.9609, 0.2922, 0.9647], ["Ga", 0.7658, 0.8142, 0.5053], ["O", 0.4253, 0.7631, 0.9629], ["O", 0.3342, 0.379, 0.6626], ["O", 0.9889, 0.9404, 0.8885], ["Ga", 0.3543, 0.6542, 0.9149], ["O", 0.4283, 0.2757, 0.9667], ["O", 0.6178, 0.6305, 0.9876], ["Ga", 0.5359, 0.5683, 0.8618], ["Ga", 0.7005, 0.2746, 0.6397], ["O", 0.5502, 0.4449, 0.8208], ["O", 0.855, 0.6758, 0.5206], ["O", 0.1188, 0.128, 0.9914], ["Ga", 0.8696, 0.8854, 0.9256], ["O", 0.1348, 0.6163, 0.4249], ["Ga", 0.9392, 0.3011, 0.9126], ["O", 0.2668, 0.0226, 0.4901], ["O", 0.476, 0.0619, 0.7078], ["O", 0.9704, 0.4568, 0.892], ["Ga", 0.7125, 0.449, 0.9104], ["O", 0.0607, 0.0344, 0.6192], ["O", 0.5101, 0.7487, 0.7426], ["O", 0.3197, 0.3837, 0.7978], ["O", 0.1333, 0.7638, 0.6184]]}, "definitions": "The barrier for holes is the channel's valence edge less the insulator's, and that for electrons is the insulator's conduction edge less the channel's. By our own rule, the glass's valence edge passes over one filled level for every 20 anions, which in oxides usually puts it 0.2 to 0.7 eV under the highest, and with nitrogen can put it further. Its conduction edge passes over up to as many empty levels that are spread over fewer than ten atoms.", "notes_on_the_results": {"why_null": "Most of this design's stacks have no gap, so charge can cross their interfaces and pin the line-up. The mean barriers are left null, as are those of each stack with no gap."}, "run_times": ["r²SCAN and HSE06 on the channel's crystal in our DFT code (8 atoms): 26 s on 16 vCPUs (Intel Xeon).", "melt, quench and vibrations of the glass with PET-MAD, 6 runs (112 atoms): 2,828 to 3,188 s each on 4 vCPUs (AMD EPYC).", "r²SCAN relaxation of the glass in our DFT code, 6 runs (112 atoms): 239 to 652 s each on 16 vCPUs (AMD EPYC).", "levels of the glass in our DFT code, once with HSE06 and twice with dielectric-dependent PBE0, 6 runs (112 atoms): 345 to 724 s each on 16 vCPUs (AMD EPYC, Intel Xeon).", "melt and quench of the insulator on the channel with PET-MAD, 10 runs (227 atoms): 725 to 1,385 s each on 16 vCPUs (AMD EPYC, Intel Xeon).", "r²SCAN relaxation of the stack in our DFT code, 10 runs (227 atoms): 119 to 285 s each on 16 vCPUs (AMD EPYC, Intel Xeon)."]}